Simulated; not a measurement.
{"formula": "Ag3Rh2NpS6", "space_group": "C2/m", "property": "magnetic ground state among collinear orders", "method": {"name": "r²SCAN", "program": "dft", "known_error": "On compounds of Ce, Yb and the actinides in our tests, it told rightly whether a magnet has a net moment or is an antiferromagnet in 29 of 41, and gave moments to 30 of 43 that have no magnetic order."}, "notes": ["The moments are spins alone, and a site's is that within a sphere whose radius is about 0.4 of its atom's shortest bond.", "The values with spin–orbit coupling rest on a further run, with no atom moved and the spins started along c. All the others leave it out. A small change in an actinide's spin doesn't show that the coupling matters little.", "A partly filled 5f shell has several states in r²SCAN, and a calculation can end in one that is up to 0.1 eV per atom above the lowest, with another gap and another ranking of the magnetic orders.", "The moments on neptunium are the spins alone, without the orbital moment, which opposes the spin and is usually as large or larger. The real moments on neptunium, and their order, may be quite different, or they may vanish.", "r²SCAN puts the filled 5f levels of neptunium too high and the empty ones too low, so the real gap may be much wider than r²SCAN's.", "The ground state's band edges weren't searched for again with spin–orbit coupling, so its gap with that may be too wide. The ground state's two gaps alone don't show whether spin–orbit coupling has inverted the bands."], "caution": "Some of these results are doubtful; see the notes after them.", "structure": {"cell": {"a": 6.201, "b": 10.724, "c": 6.841, "beta": 105.2}, "sites": [["Ag", "2a", 0, 0, 0], ["Ag", "4g", 0, 0.3508, 0], ["Rh", "4h", 0, 0.1669, 0.5], ["Np", "2d", 0, 0.5, 0.5], ["S", "4i", 0.1862, 0, 0.7176], ["S", "8j", 0.2505, 0.3101, 0.7171]], "relaxed_in": "r²SCAN", "starting_structure": "a calculated one from the Alexandria database"}, "values": {"magnetic_order": "antiferromagnetic", "kind_of_order_is_decided_in_this_method": true, "net_moment_μB_per_formula_unit": 0.0, "site_moments_μB": {"Np": [3.39, -3.39]}, "with_spin_orbit": {"sizes_of_spin_moments_μB": {"Np": 3.22}}, "without_it_on_the_same_k_points": {"sizes_of_spin_moments_μB": {"Np": 3.39}}, "list_of_orders": [{"order": "the ground state's order (spins opposed in 2/3 of the Np–Np pairs at 6.20 Å and none at 6.84 Å)", "energy_meV_per_magnetic_atom": -19.4}, {"order": "spins opposed in 2/3 of the Np–Np pairs at 6.20 Å and all at 6.84 Å", "energy_meV_per_magnetic_atom": -18.7}, {"order": "spins opposed in none of the Np–Np pairs at 6.20 Å and all at 6.84 Å", "energy_meV_per_magnetic_atom": -6.9}, {"order": "parallel spins", "energy_meV_per_magnetic_atom": 0}]}, "ground_state": {"method": "r²SCAN", "program": "dft", "energy_above_hull_meV_per_atom": 51}, "notes_on_the_results": {"notes": ["By their coarse meshes of k-points, the list's energies can be several meV off.", "Spins are opposed in 2/3 of the Np–Np pairs at 6.20 Å and in none at 6.84 Å. The spins form alternating (010) layers, 5.4 Å apart. With its spins parallel, the net moment is 3.99 μB per formula unit, which counts the spin outside the spheres too.", "This is the lowest state found from six collinear starts. The list's distances and energies, per Np, are from rougher runs with fewer k-points, on the structure relaxed from parallel spins. With the full k-points, and relaxed only where that promised a gain, this state lies 19.3 meV per Np below parallel spins. Relaxing this order promised next to no gain, so its structure is the one to which the parallel start relaxed.", "A run with spin–orbit coupling can settle in several states, so it was started both afresh and from the saved density of a run without the coupling. The start from the density gives the values with the coupling, since it ended 97 meV per Np atom below the fresh start, which had a gap of 0.23 eV. These starts can't rule out a still lower state. Each run that read the density was on the DFT code, and its time includes a repeat of the run that saved it."]}}